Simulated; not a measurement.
{"formula": "MgCuP", "space_group": "Pnma", "property": "point defect", "of": {"defect": "Cu vacancy"}, "method": {"name": "HSE06 supercell at one k-point, with the atoms held where r²SCAN left them after a search in PBEsol, and corrected for its size", "program": "VASP 6.6.1, with our DFT code for the band gap and the permittivities, and pydefect 0.10.1 for the correction", "known_error": "This sort of defect wasn't checked systematically, but donors' levels deeper than 0.1 eV were 0.3 eV from measured ones on average, and anion vacancies' 0.5 eV."}, "notes": ["Charges from +1 to −1 were calculated, in a supercell of 48 atoms whose images lie 9.6 Å apart. There, at one mean-value k-point, away from Γ, VASP relaxed seven defect structures with PBEsol, and then, with r²SCAN, the best at each charge that the defect held. A relaxation stops, often at its first step in the second functional, once it is predicted to gain under 4 meV more in the first or 8 meV in the second, and that gain is counted. One that runs out of steps may have up to 50 meV left. The size correction (after Kumagai and Oba) uses a static permittivity of 20 to 23 by axis.", "A shallow level's depth isn't the hybrid's own, since the model takes its mass and permittivity from the study in r²SCAN."], "caution": "Some of these results are doubtful; see the notes after them.", "values": {"host_band_gap_eV": 0.49, "stable_charges": [0, -1], "transition_levels": [{"charges": "0/-1", "above_valence_band_eV": 0.01, "below_conduction_band_eV": 0.48, "kind": "shallow acceptor"}]}, "structure": {"cell": {"a": 6.494, "b": 3.824, "c": 7.089}, "sites": [["Mg", "4c", 0.0311, 0.25, 0.1802], ["Cu", "4c", 0.1253, 0.25, 0.5615], ["P", "4c", 0.2537, 0.25, 0.8785]], "relaxed_in": "r²SCAN", "starting_structure": "a calculated one from the Materials Project"}, "ground_state": {"method": "r²SCAN", "program": "our DFT code", "energy_above_hull_meV_per_atom": 0, "magnetic_order": "none"}, "notes_on_the_results": {"notes": ["VASP then ran HSE06 on two of the defect's structures and on the perfect cell, with the atoms held. Those are the states that were stable in r²SCAN or might become so, and the hybrid hasn't tested any other charge. The valence-band top is the perfect cell's highest level, moved by r²SCAN's step from its k-point to the true top, and the gap of 0.5 eV is HSE06's by our DFT code.", "As the Fermi level rises through the gap, the defect's charge goes from 0 to −1. (0/−1) is shallow: no deeper state of its hole was found, and a hydrogen-like model with a calculated band mass of 0.4 free-electron masses binds it by roughly 0.012 eV. No positive state was found to be stable in the gap.", "Counting from the valence-band top, the study from r²SCAN's energies, in the same gap, has (0/−1) shallow, about 0.012 eV from the valence-band top by a hydrogen-like model.", "At a charge of −1, its 4 nearest P (at first 2.40 to 2.45 Å away) move by under 0.05 Å on average, its 2 nearest Cu (at first 2.66 Å away) move by under 0.05 Å on average, and its 3 nearest Mg (at first 2.77 to 2.84 Å away) move about 0.1 Å inwards.", "In HSE06 some of the charge is in a band at a charge of 0, so that state is left out.", "These further numbers aren't settled. A state at a charge of 0 isn't counted, since some of the charge is in a band. If it is counted, then by HSE06's own states, at 0 and −1, (0/−1) lies 0.17 eV inside the valence band. The energy of so spread a hole depends on the cell. At its one k-point, the perfect crystal's highest filled level lies 0.46 eV below the valence-band top, and the hole gains up to 0.19 eV by exchange with itself.", "The remaining notes are on the crystal's structure and ground state.", "In r²SCAN, a gap as narrow as this crystal's is often half the real one, or less."]}, "run_times": {"this_property": ["Our DFT code, r²SCAN single point (12 atoms, 54 k-points): 8 s on 4 vCPUs (AMD EPYC).", "Our DFT code, HSE06 single point with band energies (12 atoms, 108 k-points, bands at 3 k-points): 89 s on 16 vCPUs (AMD EPYC).", "Our DFT code, r²SCAN single point with band energies (12 atoms, 108 k-points, bands at 4 k-points): 9 s on 4 vCPUs (AMD EPYC).", "Our DFT code, r²SCAN DFPT Γ-point phonons, permittivity and Born charges with their ground state (12 atoms, 128 k-points, 432-point k-mesh for the density and further k-points of its own for the field's response): 1.9 min on 16 vCPUs (AMD EPYC).", "pydefect, finite-size charge corrections, 7 runs: 2 to 3 s each on 4 vCPUs, summing to 18 s.", "Its runs, timed or not, include those on the perfect crystal, and the semilocal search for the defect's structures."]}}